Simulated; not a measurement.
{"formula": "Hg3CrO2F6", "space_group": "C2/m", "property": "effective masses", "method": {"name": "r²SCAN+U+rVV10 without spin–orbit coupling or phonons, as the bare bands' conductivity masses, averaged over each edge's carriers at 300 K", "program": "The DFT code and BoltzTraP2 26.3.1"}, "notes": ["The layers lie in the ab plane.", "A carrier's mass is the harmonic mean over directions.", "The distance to the next band is the least at one k-point, among the states within 0.1 eV of the edge.", "The masses are averaged over magnetic domains.", "Spin–orbit coupling on its heavy atoms can change the masses markedly.", "The moments are held in their order, which a real crystal may have lost at 300 K. Another order, even of nearly the same energy, can halve or double a heavy mass.", "Values are capped at 50 mₑ. A heavier mass is only rough, and the interpolation's noise can make it far too light.", "These masses can depend strongly on the U, and with the same U two codes differed by a quarter in one of our tests. Real carriers in such a crystal may hop as small polarons, which are left out.", "The remaining notes are on the crystal's structure and ground state.", "In our tests on five chlorides and bromides, the gap in r²SCAN with a U was up to 1.5 eV too narrow. We have tested no fluoride, whose gap may be several eV too narrow.", "r²SCAN+U+rVV10 can choose the wrong magnetic order, or give one to a crystal that really has none."], "caution": "Some of these results are doubtful; see the notes after them.", "values": {"electron_mass_mₑ": 33, "electron_masses_by_direction_mₑ": {"at 20° from the normal to the bc plane": 25, "along b": 28, "at 20° from c": "over 50"}, "electron_mass_within_layers_mₑ": 30, "electron_density_of_states_mass_mₑ": 15, "effective_density_of_conduction_states_at_300_K_per_cm3": 1.5e+21, "distance_to_the_next_conduction_band_of_its_spin_eV": 0.76, "hole_mass_mₑ": 4.7, "hole_masses_by_direction_mₑ": {"at 18° from [101]": 2.0, "along b": 7.7, "at 22° from c": "over 50"}, "hole_mass_within_layers_mₑ": 4.6, "hole_density_of_states_mass_mₑ": 9.3, "effective_density_of_valence_states_at_300_K_per_cm3": 7.1e+20, "distance_to_the_next_valence_band_of_its_spin_eV": 0.05}, "structure": {"cell": {"a": 12.266, "b": 6.784, "c": 4.518, "beta": 107.07}, "sites": [["Hg", "2a", 0, 0, 0], ["Hg", "4e", 0.25, 0.25, 0], ["Cr", "2d", 0, 0.5, 0.5], ["O", "4i", 0.1704, 0, 0.0769], ["F", "4i", 0.4128, 0, 0.0988], ["F", "8j", 0.0929, 0.3042, 0.428]], "relaxed_in": "r²SCAN+U+rVV10 (U = 1 eV on Cr)", "starting_structure": "a calculated one from the Alexandria database"}, "ground_state": {"method": "r²SCAN+U+rVV10", "program": "dft", "energy_above_hull_meV_per_atom": 44, "magnetic_order": "antiferromagnetic", "kind_of_order_is_decided_in_this_method": false}, "notes_on_the_results": {"notes": ["Electrons: 25.1 mₑ at 20° from the normal to the bc plane, 27.9 along b and 61 at 20° from c, with a harmonic mean of 32.6. Within the layers the mass runs from 27.9 mₑ along b to 31.8 along a, with a harmonic mean of 29.7. Their density-of-states mass, with all bands and valleys, is 15.2 mₑ. At the edge's own wavevector, the next band of its spin lies 1.56 eV higher. Among the states within 0.1 eV of the edge, that vertical distance falls to about 0.76 eV.", "Holes: 2.02 mₑ at 18° from [101], 7.67 along b and 65 at 22° from c, with a harmonic mean of 4.68. Within the layers the mass runs from 3.30 mₑ along a to 7.67 along b, with a harmonic mean of 4.61. Their density-of-states mass, with all bands and valleys, is 9.32 mₑ. At the edge's own wavevector, the next band of its spin lies 0.21 eV lower. Among the states within 0.1 eV of the edge, that vertical distance falls to about 0.05 eV.", "HSE06 puts a band edge in another valley, so the masses may differ from these.", "The gap of these bands, 0.95 eV, is well under HSE06's, 2.52, but HSE06 can overstate the gaps of such compounds, so either may be the nearer.", "The magnetic cell is twice as large as the crystal's primitive cell. That folds the bands, so the next band can be the same one, brought from another wavevector.", "The remaining notes are on the crystal's structure and ground state.", "The magnetic order is undecided, since the lowest states are too close to rank with confidence.", "The gap depends on the order: in r²SCAN+U+rVV10 and on the same k-points, another state, with a net moment of 2.0 μB per formula unit, has a gap that is 0.23 eV narrower."], "on_the_method": {"known_error": "We have no test on magnets or on bands as narrow as its electrons' and holes', whose masses depend strongly on the functional and the U, and whose real carriers often hop as small polarons."}}, "run_times": {"this_property": ["r²SCAN+U+rVV10 single point with band energies, 5 runs (24 atoms, 112 k-points, spin-polarised): from 41 s (bands at 1 k-point) to 3.1 min (bands at 320 k-points) on 16 vCPUs (Intel Xeon), summing to 10 min.", "BoltzTraP2, band interpolation and Boltzmann transport (24 atoms, 10 bands, 350 irreducible k-points): 4 s on 4 vCPUs (AMD EPYC).", "Together these used 2.8 vCPU-hours."]}}